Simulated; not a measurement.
{"formula": "Rb2LiFeF6", "space_group": "Fm-3m", "property": "magnetocrystalline anisotropy and orbital moments", "method": {"name": "r²SCAN with spin–orbit coupling, in the projected form, by second variation", "program": "dft", "known_error": "On insulators with first-row d³ or high-spin d⁵ ions in our tests, it missed the measured anisotropy by up to 0.35 meV per magnetic atom. On eight of those in the DFT code, second variation missed by up to 0.13 meV, which was half of that crystal's measured value, and gave the wrong sign for one with a tiny anisotropy. r²SCAN has no unique form for spins that can tilt. On 60 random magnets with small cells, in the DFT code but with older PAW data and coarser k-meshes, the spin–orbit part in its multicollinear form, which we trust less, differed from the projected form's by a median of 21%, and had the other sign for 6. In the projected form, second variation came within 10% of self-consistent runs for 56 of the 58 of those that had both."}, "notes": ["These values belong to the calculated collinear order, which may well not be the real one, and another order would have others.", "The anisotropy is for 0 K, and includes the dipolar energy. We haven't tested the orbital moments against measurements.", "The remaining notes are on the crystal's structure and ground state.", "In our tests on five chlorides and bromides, the gap in r²SCAN with a U was up to 1.5 eV too narrow. We have tested no fluoride, whose gap may be several eV too narrow.", "r²SCAN+U can choose the wrong magnetic order, or give one to a crystal that really has none."], "caution": "Some of these results are doubtful; see the notes after them.", "values": {"anisotropy_constant_MJ_per_m3": -0.039, "anisotropy_energy_meV_per_magnetic_atom": -0.033, "easy_plane_at_right_angles_to": "c", "direction_is_clear_of_the_known_error": false, "orbital_moments_μB": {"spins along c": {"Fe": 0.012}, "spins along a": {"Fe": 0.012}}}, "structure": {"cell": {"a": 8.202}, "sites": [["Rb", "8c", 0.25, 0.25, 0.25], ["Li", "4a", 0, 0, 0], ["Fe", "4b", 0.5, 0.5, 0.5], ["F", "24e", 0.2614, 0, 0]], "relaxed_in": "r²SCAN+U (U = 2.5 eV on Fe)", "starting_structure": "a calculated one from the Materials Cloud three-dimensional crystals database, as copied in the data set Massive Atomic Diversity"}, "ground_state": {"method": "r²SCAN+U", "program": "dft", "energy_above_hull_meV_per_atom": 0, "magnetic_order": "antiferromagnetic"}, "notes_on_the_results": {"notes": ["In the calculated order, spins are opposed in 2/3 of the Fe–Fe pairs at 5.80 Å and in none at 8.20 Å. The real crystal's pattern can be another.", "Spin–orbit coupling is added to the collinear state by second variation. In r²SCAN the spin moments within atomic spheres are Fe ±4.03, F ±0.10 μB. This calculation leaves out the U, so its moments and gap differ from the ground state's. Without spin–orbit coupling, and on a rough k-mesh, the gap is about 2.7 eV.", "The spins come out lying in the plane at right angles to c. Along c they cost 0.0332 meV per magnetic atom more, so K = −0.0385 MJ/m³. K is less than semilocal functionals usually miss by in an insulator, so which direction is easier isn't settled. The order has less symmetry than the crystal, and this is for the domain whose spins are reversed by the shortest step along [011] and kept by that along [110].", "In meV per magnetic atom, the energy along a less that along c is made of −0.0010 from spin–orbit coupling in second variation and −0.0322 from the dipolar fields between the atoms (without a sample's shape). Half the change in each element's spin–orbit energy is Rb +0.0000, Li +0.0000, Fe −0.0011, F +0.0001. That splits what two elements cause together equally between them, and would add up to the first part if second order were exact.", "Orbital moments are means over a site's atoms, projected on orthogonalised (Löwdin) atomic orbitals, in second variation, and positive where parallel to the atom's spin.", "The dipolar part is summed over the spin density of the run without spin–orbit coupling. It leaves out each atom's field on itself, taking an atom to be all the points that lie nearest to it.", "In its projected form, r²SCAN sees the spin density only along the direction that is being tested, so a tilt of the spins away from that direction has no exchange field.", "The finest k-mesh has 256 points, with a smearing of 0.05 eV. The directions are compared by their free energies at that smearing. The PAW data and the cutoff, of 627 eV, are the defaults of the DFT code."]}, "run_times": {"this_property": ["r²SCAN single point (20 atoms, 32 k-points, spin-polarised): 18 s on 4 vCPUs (Intel Xeon).", "NumPy and SciPy, dipolar sum over the spin density: 16 s on 4 vCPUs (Intel Xeon).", "r²SCAN single point with force-theorem magnetic anisotropy, continued from the converged state, 2 runs (20 atoms, 32 k-points, spin-polarised): 79 s and 3.1 min (256-point k-mesh for the non-self-consistent bands) on 4 vCPUs (Intel Xeon).", "Together these used 20 vCPU-minutes."]}}